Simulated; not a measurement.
{"formula": "CsNaLiAs", "space_group": "P2_1/m", "property": "spin–orbit splittings at the band edges", "method": {"name": "r²SCAN with spin–orbit coupling", "program": "dft", "known_error": "In our tests on 11 semiconductors with no atom heavier than tellurium, r²SCAN's split-off energies were typically 5% under the measured ones (in Carrier and Wei, arXiv:cond-mat/0403409), while its gaps are usually too narrow, and its spin splittings have had only one test against measurement (Sakano et al., arXiv:1205.3005)."}, "notes": ["The bands, and so the gap, were made self-consistent with spin–orbit coupling, with no atom moved.", "The crystal has an inversion, which with time reversal keeps every level twofold, so no band's spins are split."], "caution": "The crystal's structure or ground state is in some doubt; see the notes after the results.", "values": {"r²SCAN_gap_without_the_coupling_eV": 0.92, "r²SCAN_gap_with_the_coupling_eV": 0.91, "valence_top_at": "Γ", "conduction_bottom_at": "Γ", "valence_spin_splitting_meV": 0, "valence_spin_splitting_coefficient_α_eV_Å": 0, "conduction_spin_splitting_meV": 0, "conduction_spin_splitting_coefficient_α_eV_Å": 0}, "structure": {"cell": {"a": 7.297, "b": 4.73, "c": 6.848, "beta": 91.93}, "sites": [["Cs", "2e", 0.226, 0.25, 0.0932], ["Na", "2e", 0.4601, 0.25, 0.6232], ["Li", "2e", 0.0653, 0.25, 0.5729], ["As", "2e", 0.77, 0.25, 0.3492]], "relaxed_in": "r²SCAN+rVV10", "starting_structure": "a calculated one from the Open Quantum Materials Database"}, "ground_state": {"method": "r²SCAN+rVV10", "program": "dft", "energy_above_hull_meV_per_atom": 22, "magnetic_order": "none"}, "notes_on_the_results": {"notes": ["Without the coupling, neither edge is a threefold level that lies clear of the other bands, so no split-off energy is given.", "The remaining notes are on the crystal's structure and ground state.", "At its size, the gap in r²SCAN+rVV10 is typically 20 to 40% too narrow, by our tests, and can be under half the real one."]}, "run_times": {"this_property": ["r²SCAN single point, 2 runs (8 atoms): 6 s (48 k-points) and 16 s (160 k-points) on 4 vCPUs (Intel Xeon).", "r²SCAN single point with band energies (8 atoms, 100 k-points, bands at 164 k-points): 10 s on 16 vCPUs (Intel Xeon).", "r²SCAN single point with band energies (8 atoms, 100 k-points, bands at 5 k-points): 12 s on 4 vCPUs (Intel Xeon).", "r²SCAN+SOC single point with band energies (8 atoms, 72 k-points, with a search for the band edges over many further k-points): 12 s on 16 vCPUs (Intel Xeon).", "Together these used 8.1 vCPU-minutes."]}}